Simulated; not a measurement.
{"formula": "Sr2GeCl6", "space_group": "P2_1/c", "property": "relaxed structure and formation energy", "method": {"name": "r²SCAN+rVV10", "program": "dft"}, "notes": ["The hull is built from a list of measured and predicted phases of these elements, in the same method. Most of those were relaxed by a learned potential and then loosely by DFT, which in a few left the potential's cell as it was.", "A label such as Cl1 counts that element's sites, in the structure's order.", "Our list of phases has no other structure of this formula, so none was compared.", "The gap of a halide in r²SCAN+rVV10 is typically 25 to 35% too narrow, by our tests."], "values": {"formation_energy_eV_per_atom": -2.229, "energy_above_hull_meV_per_atom": 46, "cohesive_energy_eV_per_atom": 3.99, "band_gap_eV": 3.9, "gap_is_direct": false, "least_direct_gap_eV": 4.0, "density_g_per_cm3": 3.27, "volume_Å3_per_atom": 25.97, "magnetic_order": "none", "dimensions_of_bonding": 3, "is_polar": false, "nearest_neighbours_Å": {"Ge–Cl": 2.61, "Sr–Cl": 2.91}, "neighbours": {"Sr": "8 Cl at 2.91 to 3.24 Å", "Ge": "6 Cl (2 at 2.61, 2 at 2.64 and 2 at 2.66 Å) [GeCl₆ octahedron, angles 86 to 94°]", "Cl1": "1 Ge at 2.61 Å and 2 Sr at 2.91 and 2.92 Å", "Cl2": "1 Ge at 2.66 Å and 3 Sr (1 at 2.99, 1 at 3.11 and 1 at 3.23 Å)", "Cl3": "1 Ge at 2.64 Å and 3 Sr (1 at 2.94, 1 at 3.06 and 1 at 3.24 Å)"}, "shortest_distances_of_other_pairs_Å": {"Sr–Ge": 3.78}, "lowest_mixture_of_other_formulas": [{"formula": "SrCl2", "space_group": "Pnma", "share_of_atoms": 0.667, "formation_energy_eV_per_atom": -2.932, "structure_is_by_analogy": true}, {"formula": "GeCl4", "space_group": "P2_1/c", "share_of_atoms": 0.278, "formation_energy_eV_per_atom": -1.155, "structure_is_from": "the Materials Project"}, {"formula": "Ge", "share_of_atoms": 0.056}], "energy_above_that_mixture_meV_per_atom": 46}, "structure": {"cell": {"a": 6.505, "b": 7.664, "c": 11.283, "beta": 123.8}, "sites": [["Sr", "4e", 0.286, 0.1116, 0.7462], ["Ge", "2a", 0, 0, 0], ["Cl", "4e", 0.1363, 0.0374, 0.2641], ["Cl", "4e", 0.2178, 0.6892, 0.0594], ["Cl", "4e", 0.4005, 0.1715, 0.0623]], "relaxed_in": "r²SCAN+rVV10", "before_relaxation": {"source": "a calculated one from the Alexandria database", "space_group": "P2_1/c", "cell": {"a": 6.965, "b": 7.372, "c": 11.718, "beta": 119.35}, "sites": [["Sr", "4e", 0.3186, 0.0981, 0.7719], ["Ge", "2a", 0, 0, 0], ["Cl", "4e", 0.0756, 0.0658, 0.2403], ["Cl", "4e", 0.2614, 0.6997, 0.0882], ["Cl", "4e", 0.3676, 0.1842, 0.0572]]}}, "notes_on_the_results": {"notes": ["DFT reaches this structure both by itself and after a learned potential has taken the relaxation's first steps. No distortion of lower symmetry was looked for, except any that an order of spins or orbitals brings, so the crystal may be unstable against one.", "Through its 8 Cl, Sr shares a face with 1 Ge, edges with 4 Sr and 2 Ge, and corners with 6 Sr and 1 Ge. Through its 6 Cl, Ge shares faces with 2 Sr, edges with 4 Sr, and corners with 2 Sr.", "The formation energy is relative to fcc Sr (ferromagnetic in r²SCAN+rVV10, unlike the real metal; the moments lower that metal by about 8 meV per Sr atom), diamond Ge and Cl₂ molecules.", "The SrCl₂ in the mixture lies 9 meV per atom below a measured form, which is in space group Fm-3m (COD 1541509).", "No moments survive from a start with parallel spins.", "The band gap is indirect, from Γ to the zone-boundary point k = (0.5, 0, 0). The least direct gap lies at a point near k = (0.21, 0, 0.1). Here k is in the reciprocal axes of the conventional cell."], "on_the_method": {"known_error": "On compounds with a large volume per atom in our tests, it missed measured formation enthalpies by 0.06 eV per atom and volumes by 1.7% on average. Its competing phases and elements may have used any of our builds. Put on one zero, their energies agreed within 0.13 meV per atom in nine of ten, but about one magnetic run in fifty ended in another state."}}, "run_times": {"relaxation_and_ground_state": ["The learned potential PET-MAD, first guess at the structure, which DFT may not use (18 atoms): 17 s on 4 vCPUs (AMD EPYC).", "r²SCAN+rVV10 single point, 3 runs (18 atoms): from 9 s (24 k-points, spin-polarised) to 9 s (90 k-points) on 16 vCPUs (Intel Xeon), summing to 27 s.", "r²SCAN+rVV10 relaxation, 4 runs (18 atoms): from 9 s (12 k-points, 6 steps) to 12 s (24 k-points, 6 steps) on 16 vCPUs (Intel Xeon), summing to 43 s.", "r²SCAN+rVV10 single point with band energies, 2 runs (18 atoms, 24 k-points): 5 s (bands at 31 k-points) and 29 s (bands at 74 k-points) on 16 vCPUs.", "Together these used 29 vCPU-minutes."]}}